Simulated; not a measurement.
{"formula": "CsCu2Sc3Te6", "space_group": "C2/m", "property": "dielectric response", "method": {"name": "r²SCAN perturbation theory for the field, and r²SCAN+rVV10 finite displacements for the vibrations, at 0 K", "program": "dft", "known_error": "In our tests against measurements, in r²SCAN, electronic permittivities over 5, in transition metals' compounds, were typically 16% too high (12 crystals), and static ones under 20 in those compounds were 13% off (10, mostly measured at room temperature)."}, "notes": ["Our six compounds of Cu had electronic permittivities 15 to 38% too high.", "The indices and the reflectance, at normal incidence, hold well below the gap and above the vibrations, and the polarisability is by Clausius and Mossotti's relation. A single permittivity is a mean over directions, and the single index and the reflectance follow from the mean electronic permittivity. The principal indices are listed lowest first, and the birefringence is their spread.", "Tensors have x along a and y in the plane of a and b, and a Born tensor is that of the atom at its site's listed position, with a row for each direction of the field. An element's sites are numbered in the structure's order.", "The listed frequencies are harmonic, at Γ and transverse, with each degenerate set given once. Stability away from Γ wasn't calculated.", "The remaining notes are on the crystal's structure and ground state.", "r²SCAN+rVV10 puts Cu's and Ag's filled d levels too high, so such a compound's gap is typically 0.6 to 1.1 eV too narrow, and can close.", "With spin–orbit coupling a gap in r²SCAN+rVV10 is usually too narrow, so it needn't be nearer the real one than the gap without."], "caution": "Some of these results are doubtful; see the notes after them.", "structure": {"cell": {"a": 17.808, "b": 4.14, "c": 10.281, "beta": 113.4}, "sites": [["Cs", "2a", 0, 0, 0], ["Cu", "4i", 0.2744, 0, 0.0835], ["Sc", "2c", 0, 0, 0.5], ["Sc", "4i", 0.2883, 0, 0.3651], ["Te", "4i", 0.1401, 0, 0.4225], ["Te", "4i", 0.2981, 0, 0.8517], ["Te", "4i", 0.4267, 0, 0.2848]], "relaxed_in": "r²SCAN+rVV10", "starting_structure": "a calculated one from the Materials Project"}, "values": {"static_permittivity": 19.1, "electronic_permittivity": 10.6, "ionic_permittivity": 8.47, "refractive_index": 3.26, "principal_refractive_indices": [3.113, 3.217, 3.441], "birefringence": 0.329, "reflectance_below_the_gap": 0.281, "electronic_polarisability_Å3_per_formula_unit": 63.3, "static_permittivity_tensor": [[19.9, 0, -1.2], [0, 21.5, 0], [-1.2, 0, 15.8]], "electronic_permittivity_tensor": [[10.2, 0, -0.27], [0, 11.8, 0], [-0.27, 0, 9.83]], "born_charges_e": [{"site": "Cs", "mean": 1.62, "tensor": [[1.88, 0, 0.04], [0, 1.09, 0], [0.06, 0, 1.88]]}, {"site": "Cu", "mean": 0.84, "tensor": [[0.69, 0, 0.14], [0, 1.05, 0], [0.07, 0, 0.78]]}, {"site": "Sc1", "mean": 4.04, "tensor": [[5.42, 0, 1.06], [0, 4.42, 0], [0.39, 0, 2.29]]}, {"site": "Sc2", "mean": 3.82, "tensor": [[3.8, 0, -1.09], [0, 4.38, 0], [-0.05, 0, 3.28]]}, {"site": "Te1", "mean": -2.72, "tensor": [[-3.97, 0, 0.74], [0, -2.31, 0], [0.52, 0, -1.89]]}, {"site": "Te2", "mean": -2.36, "tensor": [[-1.43, 0, 0.23], [0, -3.34, 0], [-0.56, 0, -2.32]]}, {"site": "Te3", "mean": -2.4, "tensor": [[-2.75, 0, -0.57], [0, -2.52, 0], [-0.21, 0, -1.94]]}], "infrared_active_frequencies_cm-1": [35, 41, 51, 56, 59, 73, 96, 101, 115, 123, 129, 163, 164, 175, 180, 194, 242, 248], "permittivity_that_each_adds": [1.17, 0.11, 0.08, 0.03, 0.29, 0.06, 0.15, 0.11, 0.11, 0.22, 0.08, 0.56, 2.25, 1.1, 1.51, 0.09, 0.55, 0.01], "other_optical_frequencies_cm-1": [63, 68, 76, 88, 94, 96, 114, 121, 130, 144, 156, 169, 172, 196, 256], "highest_polar_longitudinal_frequency_cm-1": 265}, "ground_state": {"method": "r²SCAN+rVV10", "program": "dft", "energy_above_hull_meV_per_atom": 0, "magnetic_order": "none"}, "notes_on_the_results": {"notes": ["The least direct gap is only 0.57 eV in r²SCAN+rVV10, whose gaps are usually too narrow, so the electronic permittivity and the figures that grow with it may be too large. In our tests r²SCAN's ε∞ was 7% above measurement in GaAs, but 29% in Cu₂O, whose band edge has d states.", "Of the 8.47 that the ions add to the mean permittivity, 2.25 comes from the vibration at 164 cm⁻¹ (kinetic energy 83% Sc and 17% Te), 1.51 from that at 180 cm⁻¹ (70% Sc and 27% Te) and 1.17 from that at 35 cm⁻¹ (87% Cs). The polar vibrations' mean frequency, weighted by what each adds and taken over inverse squares, is 77 cm⁻¹.", "The lowest optical vibration's kinetic energy is 87% Cs, and the highest one's 87% Sc.", "Spin–orbit coupling more than halves the gap in r²SCAN+rVV10, so these values, which leave it out, may be far off.", "With so narrow a gap the electronic permittivity can be far off.", "The structure's symmetry forbids piezoelectricity."]}, "run_times": {"this_property": ["r²SCAN+rVV10 finite-difference Γ-point phonons with their ground state (12 atoms, 108 k-points): 3.8 min on 16 vCPUs (AMD EPYC).", "r²SCAN DFPT permittivity and Born charges with their ground state (12 atoms, 108 k-points, 192-point k-mesh for the density and further k-points of its own for the field's response): 2.2 min on 16 vCPUs (AMD EPYC).", "Together these used 97 vCPU-minutes."]}}